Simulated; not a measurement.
{"formula": "C9H6S2", "space_group": "P-1", "property": "spin–orbit splittings at the band edges", "method": {"name": "r²SCAN with spin–orbit coupling", "program": "dft", "known_error": "In our tests on 11 semiconductors with no atom heavier than tellurium, r²SCAN's split-off energies were typically 5% under the measured ones (in Carrier and Wei, arXiv:cond-mat/0403409), while its gaps are usually too narrow, and its spin splittings have had only one test against measurement (Sakano et al., arXiv:1205.3005)."}, "notes": ["The bands, and so the gap, were made self-consistent with spin–orbit coupling, with no atom moved.", "The crystal has an inversion, which with time reversal keeps every level twofold, so no band's spins are split.", "Coordinates of k are in the reciprocal axes of the conventional cell."], "caution": "The crystal's structure or ground state is in some doubt; see the notes after the results.", "structure": {"cell": {"a": 7.356, "b": 7.534, "c": 8.162, "alpha": 84.16, "beta": 67.63, "gamma": 65.37}, "sites": [["C", "2i", 0.2073, 0.0368, 0.2456], ["C", "2i", 0.2239, 0.8599, 0.3204], ["C", "2i", 0.2284, 0.055, 0.0677], ["C", "2i", 0.2477, 0.2527, 0.76], ["C", "2i", 0.2602, 0.6998, 0.2207], ["C", "2i", 0.2664, 0.8947, 0.9646], ["C", "2i", 0.2787, 0.0715, 0.6914], ["C", "2i", 0.281, 0.7179, 0.0453], ["C", "2i", 0.289, 0.9086, 0.7829], ["H", "2i", 0.1768, 0.1621, 0.3232], ["H", "2i", 0.208, 0.8452, 0.4581], ["H", "2i", 0.2712, 0.5629, 0.2819], ["H", "2i", 0.2989, 0.0677, 0.553], ["H", "2i", 0.3092, 0.5961, 0.9651], ["H", "2i", 0.317, 0.7776, 0.7148], ["S", "2i", 0.2065, 0.28, 0.9807], ["S", "2i", 0.2489, 0.4436, 0.637]], "relaxed_in": "r²SCAN+rVV10", "starting_structure": "a measured one from the Crystallography Open Database"}, "values": {"r²SCAN_gap_without_the_coupling_eV": 1.83, "r²SCAN_gap_with_the_coupling_eV": 1.83, "valence_top_at": "zone-boundary point k = (0, 0.5, 0)", "conduction_bottom_at": "near k = (0.08, −0.38, 0.25)", "valence_spin_splitting_meV": 0, "valence_spin_splitting_coefficient_α_eV_Å": 0, "conduction_spin_splitting_meV": 0, "conduction_spin_splitting_coefficient_α_eV_Å": 0}, "ground_state": {"method": "r²SCAN+rVV10", "program": "dft", "energy_above_hull_meV_per_atom": 180, "magnetic_order": "none"}, "notes_on_the_results": {"notes": ["Without the coupling, the valence edge at the zone-boundary point k = (0, 0.5, 0) has three levels within 286 meV. With it, the second pair of levels there lies 228 meV lower than the first, and the third 288 meV lower. The closest fit to one threefold level has a split-off energy of 19 meV. That doesn't count as a value, since unrelated levels can fit so small an energy by chance.", "Without the coupling, the conduction edge isn't a threefold level that lies clear of the other bands, so it gets no split-off energy.", "The remaining notes are on the crystal's structure and ground state.", "In our tests on crystals of molecules, so narrow a gap in r²SCAN+rVV10 was typically 25 to 40% narrower than HSE06's, which may itself be too narrow."]}, "run_times": {"this_property": ["r²SCAN single point, 2 runs (34 atoms): 6 s (3×3×3 k-mesh) and 12 s (120 k-points) on 16 vCPUs (AMD EPYC).", "r²SCAN single point with band energies, 3 runs (34 atoms, 3×3×3 k-mesh): from 7 s (bands at 15 k-points) to 10 s (bands at 126 k-points) on 16 vCPUs (AMD EPYC), summing to 26 s.", "r²SCAN+SOC single point with band energies (34 atoms, 3×3×3 k-mesh, with a search for the band edges over many further k-points): 17 s on 16 vCPUs (AMD EPYC).", "Together these used 16 vCPU-minutes."]}}